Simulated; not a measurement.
{"formula": "Li3Y2AlS6", "space_group": "C2/m", "property": "relaxed structure and formation energy", "method": {"name": "r²SCAN", "program": "dft", "known_error": "On compounds other than oxides and halides in our tests, it missed measured formation enthalpies by 0.06 eV per atom and volumes by 1.6% on average. Its competing phases and elements may have used any of our builds. Put on one zero, their energies agreed within 0.13 meV per atom in nine of ten, but about one magnetic run in fifty ended in another state."}, "notes": ["A learned potential took the relaxation's first steps, and DFT finished it. No distortion of lower symmetry was looked for, except any that an order of spins or orbitals brings, so the crystal may be unstable against one.", "The hull is built from a list of measured and predicted phases of these elements, in the same method. Most of those were relaxed by a learned potential and then loosely by DFT, which in a few left the potential's cell as it was.", "In our tests the cohesive energies of 22 transition metals missed by 0.4 eV per atom on average, and a compound carries its elements' errors in proportion.", "A label such as Li1 counts that element's sites, in the structure's order.", "The formation energy is relative to bcc Li, hcp Y (ferromagnetic in r²SCAN, unlike the real metal; the moments lower that metal by about 40 meV per Y atom), fcc Al and orthorhombic S₈.", "Our list of phases has no other structure of this formula, so none was compared.", "The gap in r²SCAN is typically 20 to 30% too narrow, by our tests."], "structure": {"cell": {"a": 6.559, "b": 11.402, "c": 6.483, "beta": 109.15}, "sites": [["Li", "2a", 0, 0, 0], ["Li", "4g", 0, 0.3488, 0], ["Y", "4h", 0, 0.168, 0.5], ["Al", "2d", 0, 0.5, 0.5], ["S", "4i", 0.2706, 0, 0.7354], ["S", "8j", 0.2312, 0.3476, 0.7412]], "relaxed_in": "r²SCAN", "before_relaxation": {"source": "a calculated one from the Alexandria database", "space_group": "C2/m", "cell": {"a": 6.579, "b": 11.43, "c": 6.502, "beta": 109.21}, "sites": [["Li", "2a", 0, 0, 0], ["Li", "4g", 0, 0.347, 0], ["Y", "4h", 0, 0.168, 0.5], ["Al", "2d", 0, 0.5, 0.5], ["S", "4i", 0.2712, 0, 0.736], ["S", "8j", 0.232, 0.3475, 0.7422]]}}, "values": {"formation_energy_eV_per_atom": -1.84, "energy_above_hull_meV_per_atom": 67, "cohesive_energy_eV_per_atom": 4.7, "band_gap_eV": 2.33, "gap_is_direct": false, "least_direct_gap_eV": 2.75, "density_g_per_cm3": 3.03, "volume_Å3_per_atom": 19.09, "magnetic_order": "none", "dimensions_of_bonding": 3, "is_polar": false, "nearest_neighbours_Å": {"Al–S": 2.47, "Li–S": 2.55, "Y–S": 2.71}, "neighbours": {"Li1": "6 S (4 at 2.65 and 2 at 2.84 Å) [LiS₆ octahedron, angles 82 to 98°]", "Li2": "6 S (2 at 2.55, 2 at 2.60 and 2 at 3.00 Å) [LiS₆ octahedron, uneven bonds, angles 83 to 96°]", "Y": "6 S (2 at 2.71 and 4 at 2.72 Å) [YS₆ octahedron, angles 81 to 94°]", "Al": "6 S (2 at 2.47 and 4 at 2.49 Å) [AlS₆ octahedron]", "S1": "1 Al at 2.47 Å, 3 Li (2 at 2.55 and 1 at 2.84 Å) and 2 Y at 2.71 Å", "S2": "1 Al at 2.49 Å, 3 Li (1 at 2.60, 1 at 2.65 and 1 at 3.00 Å) and 2 Y at 2.72 Å"}, "shortest_distances_of_other_pairs_Å": {"Li–Li": 3.45, "Li–Al": 3.67, "Li–Y": 3.77, "Y–Y": 3.78, "Y–Al": 3.79}, "lowest_mixture_of_other_formulas": [{"formula": "LiYS2", "space_group": "R-3m", "share_of_atoms": 0.667, "formation_energy_eV_per_atom": -2.123, "structure_is_from": "the Materials Project"}, {"formula": "LiAlS2", "space_group": "Pna2_1", "share_of_atoms": 0.333, "formation_energy_eV_per_atom": -1.475, "structure_is_from": "the Materials Project"}], "energy_above_that_mixture_meV_per_atom": 67}, "notes_on_the_results": {"notes": ["Through its 6 S, each Li shares edges with 6 Li, 4 Y and 2 Al, and corners with 4 Y and 2 Al. Through its 6 S, Y shares edges with 6 Li, 3 Y and 3 Al, and corners with 6 Li. Through its 6 S, Al shares edges with 6 Li and 6 Y, and corners with 6 Li.", "No moments survive from a start with parallel spins.", "The band gap is indirect, from a point near k = (0, 0.38, 0) to a point near k = (0.32, 0.99, −0.4). The least direct gap lies at a point near k = (0.3, 1, −0.3). Here k is in the reciprocal axes of the conventional cell."]}, "run_times": {"relaxation_and_ground_state": ["The learned potential PET-MAD, first guess at the structure, which DFT may not use (12 atoms): 14 s on 4 vCPUs (Intel Xeon).", "r²SCAN single point, 2 runs (12 atoms): 14 s (36 k-points, spin-polarised) and 17 s (192 k-points) on 4 vCPUs (Intel Xeon).", "r²SCAN relaxation (12 atoms, 36 k-points, 4 steps): 12 s on 4 vCPUs (Intel Xeon).", "r²SCAN single point with band energies, 2 runs (12 atoms, 36 k-points): 7 s (bands at 120 k-points) and 10 s (bands at 77 k-points) on 16 vCPUs (Intel Xeon).", "r²SCAN single point with band energies (12 atoms, 36 k-points, bands at 51 k-points): 20 s on 4 vCPUs (Intel Xeon).", "Together these used 9.7 vCPU-minutes."]}}